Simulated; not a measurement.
{"formula": "Cu2SiTe2Se", "space_group": "Cmc2_1", "property": "Seebeck coefficient against doping and temperature", "of": {"carriers": "holes"}, "method": {"name": "Boltzmann equation at a constant relaxation time, on r²SCAN's bands with spin–orbit coupling", "program": "The DFT code and BoltzTraP2 26.3.1", "known_error": "In our tests on 18 doped crystals with gaps under 1 eV in r²SCAN, it missed 76 measured coefficients by 24 μV/K in the median, and nine in ten by under 100."}, "notes": ["BoltzTraP2 interpolated the bands from 312 k-points that symmetry leaves distinct, and misses further points near the edges by about 1 meV.", "The undoped values hang on the gap, and the coefficient above all on the assumption that electrons and holes have the same relaxation time. At 300 K they hold only for a perfect crystal, since a real one's defects can outnumber so few carriers.", "Each mass is that of one parabolic band with as many holes and the same conductivity or Seebeck coefficient. Those are of the holes alone, and count the undoped crystal's own among them.", "The values without an axis are for grains of all orientations side by side.", "While one sign of carrier conducts, the coefficient depends on how the relaxation time changes with energy, and not on its length. The second set of values has scattering in proportion to the density of states, which in doped crystals missed measurements by more, nearly always falling short, and sometimes had the wrong sign.", "The highest power factor is sought among the dopings of 10¹⁷ to 10²¹ per cm³ that give the coefficient the carriers' own sign, and leave the Fermi level within 0.5 eV of the gap.", "Doping only moves the Fermi level in the static crystal's bands, which is crude at 10²¹ per cm³. Phonon drag and polarons are left out, and whether the crystal can be so doped or so heated isn't calculated.", "The remaining notes are on the crystal's structure and ground state.", "r²SCAN puts Cu's and Ag's filled d levels too high, so such a compound's gap is typically 0.6 to 1.1 eV too narrow, and can close."], "caution": "Some of these results are doubtful; see the notes after them.", "structure": {"cell": {"a": 12.328, "b": 7.022, "c": 6.695}, "sites": [["Cu", "8b", 0.1559, 0.1746, 0], ["Si", "4a", 0, 0.3454, 0.4967], ["Te", "8b", 0.1651, 0.1727, 0.3803], ["Se", "4a", 0, 0.34, 0.8654]], "relaxed_in": "r²SCAN", "starting_structure": "a calculated one from the Alexandria database"}, "values": {"net_doping_per_cm3": [1e+18, 1e+19, 1e+20, 1e+21], "seebeck_coefficient_microvolt_per_K": {"300 K": [558, 362, 180, 50], "600 K": [89, 427, 263, 95], "900 K": [-54, 77, 291, 131]}, "seebeck_coefficient_with_scattering_by_density_of_states_microvolt_per_K": {"300 K": [477, 283, 116, 39], "600 K": [-60, 350, 206, 64], "900 K": [-120, -16, 229, 87]}, "seebeck_coefficient_by_axis_microvolt_per_K": {"a": {"300 K": [536, 340, 160, 34], "600 K": [95, 403, 237, 75], "900 K": [-61, 64, 267, 117]}, "b": {"300 K": [558, 362, 180, 57], "600 K": [106, 432, 267, 99], "900 K": [-40, 92, 293, 128]}, "c": {"300 K": [582, 385, 200, 53], "600 K": [71, 440, 278, 101], "900 K": [-61, 74, 302, 141]}}, "conductivity_over_relaxation_time_1e18_per_ohm_m_s": {"300 K": [0.036, 0.36, 3.4, 24], "600 K": [0.093, 0.3, 2.8, 23], "900 K": [0.77, 0.77, 2.6, 21]}, "conductivity_over_relaxation_time_by_axis_1e18_per_ohm_m_s": {"a": {"300 K": [0.039, 0.38, 3.3, 16], "600 K": [0.079, 0.26, 2.4, 15], "900 K": [0.6, 0.6, 1.9, 14]}, "b": {"300 K": [0.035, 0.35, 3.3, 25], "600 K": [0.09, 0.3, 2.8, 24], "900 K": [0.75, 0.76, 2.6, 22]}, "c": {"300 K": [0.035, 0.35, 3.5, 31], "600 K": [0.11, 0.35, 3.3, 30], "900 K": [0.96, 0.96, 3.2, 28]}}, "undoped_seebeck_coefficient_microvolt_per_K": {"300 K": -175, "600 K": -113, "900 K": -69}, "undoped_seebeck_coefficient_with_scattering_by_density_of_states_microvolt_per_K": {"300 K": -395, "600 K": -219, "900 K": -130}, "undoped_seebeck_coefficient_by_axis_microvolt_per_K": {"a": {"300 K": -63, "600 K": -101, "900 K": -75}, "b": {"300 K": -153, "600 K": -98, "900 K": -55}, "c": {"300 K": -286, "600 K": -134, "900 K": -76}}, "undoped_conductivity_over_relaxation_time_1e18_per_ohm_m_s": {"300 K": 0.00031, "600 K": 0.094, "900 K": 0.77}, "undoped_conductivity_over_relaxation_time_by_axis_1e18_per_ohm_m_s": {"a": {"300 K": 0.00028, "600 K": 0.079, "900 K": 0.6}, "b": {"300 K": 0.00029, "600 K": 0.09, "900 K": 0.75}, "c": {"300 K": 0.00034, "600 K": 0.11, "900 K": 0.96}}, "undoped_carriers_of_each_sign_per_cm3": {"300 K": 3300000000000000.0, "600 K": 1.2e+18, "900 K": 1.3e+19}, "fermi_level_below_the_valence_band_top_eV": {"300 K": [-0.1, -0.04, 0.03, 0.18], "600 K": [-0.23, -0.14, -0.02, 0.17], "900 K": [-0.25, -0.23, -0.09, 0.14]}, "conductivity_mass_in_electron_masses": {"300 K": [0.78, 0.78, 0.84, 1.2], "600 K": [0.96, 0.97, 1.0, 1.2], "900 K": [1.1, 1.1, 1.1, 1.3]}, "seebeck_mass_in_electron_masses": {"300 K": [1.6, 1.7, 1.7, 1.7], "600 K": [1.7, 1.7, 1.8, 1.7], "900 K": [1.7, 1.7, 1.7, 1.7]}, "highest_power_factor_over_relaxation_time_1e10_W_per_m_K2_s": {"300 K": 11, "600 K": 25, "900 K": 38}, "doping_at_that_power_factor_per_cm3": {"300 K": 2e+20, "600 K": 4e+20, "900 K": 6e+20}, "seebeck_coefficient_at_that_power_factor_microvolt_per_K": {"300 K": 142, "600 K": 162, "900 K": 164}, "gap_of_these_bands_eV": 0.48}, "ground_state": {"method": "r²SCAN", "program": "dft", "energy_above_hull_meV_per_atom": 65, "magnetic_order": "none"}, "notes_on_the_results": {"notes": ["The undoped crystal's own electrons and holes change the coefficient by 10 μV/K or more up to 10¹⁹ per cm³ at 600 K and up to 10²⁰ at 900 K, and the second set's often at heavier doping and lower temperature too. Those values, of which some even have their sign reversed, hang on the gap, and on giving electrons and holes the same relaxation time. r²SCAN usually makes a gap too narrow. HSE06 gives these bands a gap of 0.94 eV.", "The bands have a gap of 0.48 eV, against a gap of 0.49 eV without spin–orbit coupling.", "Within 0.3 eV of their top, the valence bands have maxima at a point near k = (1, 0.27, 0) (2 valleys) and at Γ (one valley, 0.01 eV lower). Here k is in the reciprocal axes of the conventional cell. Valleys with a barrier of under 15 meV between them count as one."]}, "run_times": {"this_property": ["r²SCAN+SOC single point with band energies, 4 runs (12 atoms, 72 k-points): from 31 s (bands at 17 k-points) to 1.8 min (bands at 156 k-points) on 16 vCPUs (AMD EPYC), summing to 4.5 min.", "BoltzTraP2, band interpolation and Boltzmann transport (12 atoms, 18 bands, 312 irreducible k-points): 15 s on 4 vCPUs (AMD EPYC).", "BoltzTraP2, band interpolation and search for valleys (12 atoms, 18 bands, 312 irreducible k-points): 10 s on 4 vCPUs (AMD EPYC).", "Together these used 74 vCPU-minutes."]}}